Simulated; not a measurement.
{"material": "amorphous Al₅₁Si₂₀Y₁₅La₁₄ oxide", "nominal_atomic_percent": {"Al": 19.62, "La": 5.38, "O": 61.54, "Si": 7.69, "Y": 5.77}, "how_its_cells_were_made": "The learned potential PET-MAD-S 1.6 cooled 6 melts of about 100 atoms (starting temperature 3300 to 4100 K) at 72 to 90 K/ps, with its pressure corrected to DFT's, to 45% of their starting temperature, and then to 300 K in a few ps. VASP, in r²SCAN+rVV10 without spin, then relaxed each glass's atoms and volume at 0 K. Springs kept the hot anions from pairing. So fast a quench leaves more disorder than a real glass has, and the composition may really crystallise or unmix.", "cell": "Number 6 of 6. One cell's values scatter about the glass's.", "atoms_in_the_cell": {"Al": 19, "La": 5, "O": 61, "Si": 8, "Y": 6}, "structure": {"method": "A learned potential's quench, last relaxed in r²SCAN+rVV10 by our DFT code.", "cubic_cell_side_angstrom": 10.725, "positions_angstrom": {"Al": [[9.67, 4.21, 9.87], [6.43, 1.07, 1.42], [9.18, 1.89, 0.99], [2.14, 6.02, 0.15], [3.12, 4.76, 8.18], [10.59, 0.88, 7.13], [0.79, 7.03, 8.33], [1.31, 4.71, 6.24], [9.91, 8.12, 4.34], [8.01, 9.87, 6.14], [8.89, 9.96, 0.48], [8.88, 5.92, 6.84], [7.14, 1.66, 9.5], [7.71, 3.01, 3.85], [2.79, 2.01, 7.9], [6.81, 8.73, 2.29], [3.05, 1.12, 2.1], [7.26, 6.16, 4.28], [9.11, 8.76, 8.23]], "La": [[10.37, 4.68, 3.74], [5.55, 7.96, 6.55], [1.42, 10.2, 10.14], [4.22, 5.56, 3.33], [10.51, 0.77, 3.75]], "O": [[5.77, 5.67, 5.12], [2.99, 4.85, 9.91], [7.74, 2.23, 2.14], [6.47, 7.46, 3.42], [10.51, 2.87, 1.84], [10.39, 5.17, 6.01], [6.35, 10.08, 5.58], [3.3, 8.1, 5.56], [7.71, 4.72, 3.27], [7.72, 0.49, 0.21], [6.37, 2.36, 4.72], [0.71, 8.01, 5.4], [5.81, 8.27, 0.97], [1.36, 8.71, 8.38], [5.36, 7.42, 9.26], [4.98, 4.35, 1.71], [9.83, 7.21, 7.79], [1.53, 4.9, 1.51], [4.66, 5.6, 7.67], [3.49, 7.09, 0.53], [7.25, 2.58, 7.95], [1.92, 5.98, 7.47], [6.02, 4.88, 9.91], [6.05, 0.34, 8.98], [4.2, 3.18, 8.24], [8.44, 8.72, 1.59], [2.06, 5.74, 4.78], [9.15, 4.55, 8.25], [4.73, 1.3, 1.91], [8.67, 2.74, 10.25], [9.74, 2.33, 7.06], [7.12, 6.16, 7.72], [0.3, 9.27, 3.21], [7.57, 8.72, 7.41], [8.54, 6.87, 5.27], [10.02, 6.86, 3.04], [1.34, 3.22, 4.94], [9.3, 2.58, 4.28], [3.23, 1.41, 6.24], [2.82, 1.35, 3.8], [2.36, 10.25, 1.88], [7.93, 4.22, 6.1], [3.93, 3.58, 4.92], [0.67, 6.38, 9.97], [1.11, 8.26, 0.92], [4.15, 9.79, 7.61], [10.15, 0.39, 0.98], [0.69, 0.32, 5.7], [9.01, 9.61, 4.73], [6.18, 2.35, 0.08], [1.29, 0.86, 8.17], [2.29, 2.34, 1.05], [2.42, 7.77, 3.21], [8.99, 5.26, 0.39], [0.52, 3.5, 10.16], [6.53, 10.45, 2.65], [9.36, 10.36, 7.41], [4.05, 9.47, 10.18], [9.55, 9.01, 9.91], [3.47, 1.02, 9.36], [1.97, 3.55, 7.42]], "Si": [[4.67, 8.01, 10.64], [8.56, 3.32, 7.31], [4.55, 10.54, 8.98], [1.05, 3.42, 0.93], [1.58, 8.87, 2.33], [2.76, 2.46, 5.03], [5.89, 5.94, 8.74], [2.06, 7.37, 4.81]], "Y": [[4.23, 3.19, 10.58], [7.08, 4.28, 1.0], [2.16, 9.73, 6.63], [5.65, 3.8, 6.41], [9.88, 7.17, 0.86], [5.3, 0.62, 4.28]]}}, "density": {"method": "The volume that VASP's r²SCAN+rVV10 gave after the learned potential's quench.", "known_error": "It was 4% from the measured density (root mean square) in 45 oxide glasses and dense films.", "g_per_cm3": 3.96}, "thermal_conductivity": {"method": "Calculated by the harmonic theory of Allen and Feldman, in r²SCAN+rVV10 without spin, by our plane-wave PAW DFT code. That relaxed the cell's atoms again at its volume, to 0.003 eV/Å, and found its force constants by perturbation theory, at 500 eV and Γ. They were interpolated to 4×4×4 wavevectors, with the long-ranged forces of the Born charges. A mode's diffusivity sums its couplings to the others by the heat flux, and we gave that sum's delta function a Gaussian's standard deviation of 1.3 meV, which is four spacings of the lower half of the modes. The modes have Bose–Einstein statistics, and the structure is frozen at every temperature. Anharmonicity, the long free paths of sound waves, any electrons' heat and a film's interfaces are left out.", "known_error": "It usually reads low, and it failed its check on films. For about 55 bulk oxide glasses at room temperature, it gave a median 0.8 of the measured value, and 0.65 to 1.1 for eight in ten. About a quarter of those were measured as diffusivities, which we multiplied by our own heat capacities. For 19 oxide and nitride films the median was 0.8 too, but that range was 0.5 to 1.6, and it predicted the changes between one laboratory's films no better than assuming none. In–Zn and In–Ga–Zn oxides read 0.45 to 0.75, and no oxide of Hf or Zr could be checked. Other temperatures are nearly unchecked, and the cold values can be much lower still, as Si₃N₄'s was at 100 K.", "at_300_k_w_per_m_k": 0.984, "along_x_y_and_z_at_300_k_w_per_m_k": [0.934, 1.11, 0.905], "by_temperature_w_per_m_k": {"100 K": 0.452, "150 K": 0.656, "200 K": 0.804, "250 K": 0.909, "300 K": 0.984, "400 K": 1.08, "500 K": 1.14, "600 K": 1.17}}, "dielectric_response": {"method": "Perturbation theory in r²SCAN+rVV10 by our DFT code, on a shifted 2×2×2 mesh, with the ions' part from the harmonic modes at Γ. One soft mode can dominate that part in a cell.", "known_error": "These weren't themselves checked against measurements. In 356 oxide cells both constants were a median 2% above those of a method in VASP, whose static constant erred by about 25% against measured oxides. That one was 1.6 to 1.8 times too high for five of nine films with much La or Zr, and only 0.4 to 0.6 of the four highest measured constants, those of Nb₂O₅, SrTa₂O₆, LaLuO₃ and a bismuth borate.", "electronic_dielectric_constant": 3.1, "static_dielectric_constant": 11.2, "mean_born_charges_e": {"Al": 2.78, "La": 4.01, "O": -1.97, "Si": 3.17, "Y": 3.62}}, "run_times": ["r²SCAN+rVV10 relaxation, perturbation theory with a field and Allen–Feldman sums in our DFT code (99 atoms): 381 s on 16 vCPUs (AMD EPYC)."]}